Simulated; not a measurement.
{"formula": "ScMnCoB2", "space_group": "I-4m2", "property": "magnetic ground state among collinear orders", "method": {"name": "r²SCAN", "program": "dft", "known_error": "On metals of V to Ni other than oxides and halides in our tests, it told rightly whether a magnet has a net moment or is an antiferromagnet in 82 of 96, made strong magnets' net moments 14% too large on average, and gave moments to 13 of 22 that have no magnetic order. Its competing phases and elements may have used any of our builds. Put on one zero, their energies agreed within 0.13 meV per atom in nine of ten, but about one magnetic run in fifty ended in another state."}, "notes": ["The moments are spins alone, and a site's is that within a sphere whose radius is about 0.4 of its atom's shortest bond.", "r²SCAN puts the magnetic metals Cr, Fe and Co too low in energy beside many of their compounds, so one that has been made can seem unstable, most of all where that element is among its competing phases.", "Plain r²SCAN's moments in the antiferromagnetic metals that we tested were about right where the measured ones are large, but 1 to 2 μB too high where those are about 2 μB or less. Plain r²SCAN also gives moments, small or large, to many metals that have no magnetic order."], "caution": "Some of these results are doubtful; see the notes after them.", "structure": {"cell": {"a": 3.416, "c": 9.039}, "sites": [["Sc", "2a", 0, 0, 0], ["Mn", "2c", 0, 0.5, 0.25], ["Co", "2d", 0, 0.5, 0.75], ["B", "4e", 0, 0, 0.3987]], "relaxed_in": "r²SCAN", "starting_structure": "a calculated one from the Alexandria database"}, "values": {"magnetic_order": "antiferromagnetic", "kind_of_order_is_decided_in_this_method": true, "net_moment_μB_per_formula_unit": 0.0, "site_moments_μB": {"Mn": [2.4, -2.4], "Co": [1.15, -1.15], "B": [0.09, -0.09]}, "list_of_orders": [{"order": "the ground state's order (spins opposed in none of the Co–Mn pairs at 2.41 Å and all at 4.50 Å)", "energy_meV_per_magnetic_atom": -12.5}, {"order": "spins opposed in none of the Co–Mn pairs at 2.41 Å and half at 4.50 Å", "energy_meV_per_magnetic_atom": -4.2}, {"order": "parallel spins (0.8 μB on Co)", "energy_meV_per_magnetic_atom": 0}, {"order": "spins opposed in half of the Co–Mn pairs at 2.41 Å and half at 4.50 Å (0.7 μB on Co)", "energy_meV_per_magnetic_atom": 124}]}, "ground_state": {"method": "r²SCAN", "program": "dft", "energy_above_hull_meV_per_atom": 91}, "notes_on_the_results": {"notes": ["By their coarse meshes of k-points, the list's energies can be several meV off.", "Spins are parallel out to 3.42 Å, and opposed in all of the Co–Mn pairs at 4.52 Å and in none of the Co–Co pairs at 4.83 Å. The spins form alternating (001) layers, 4.5 Å apart.", "This is the lowest state found from 16 collinear starts. The list's distances and energies, per Mn or Co atom, are from rougher runs with fewer k-points, on the structure relaxed from parallel spins. With the two compared states relaxed and with the full k-points, this state lies 15.1 meV per Mn or Co atom below parallel spins. The list leaves out further states, from +128 up."]}}